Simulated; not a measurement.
{"formula": "NbCo3", "space_group": "P6_3mc", "property": "a calculation that gave no result", "of": "relaxed structure and ground state", "method": {"name": "OFR2", "program": "VASP 6.6.1", "in_general": "The crystal is relaxed with density functional theory in VASP, a plane-wave PAW code, using OFR2, a meta-GGA functional that takes the density's Laplacian in place of the orbitals' kinetic energy, with spin. DFT starts from a learned potential's guess (PET-MAD or PET-OMat) where that lies near the starting structure, and from the starting structure too where the guess goes far. A few collinear magnetic orders are tried wherever a moment survives, and the relaxation keeps the starting symmetry unless such an order lowers it. All this is at 0 K, for perfectly ordered crystals, without zero-point energy, spin–orbit coupling, a Hubbard U or long-range dispersion forces. VASP gives the energies, forces and stresses, and our own optimiser moves the atoms and the cell, with the stress corrected for the finite cutoff. In our tests 14 of 17 magnets with up to four atoms gave a result, for 4 to 38 core-hours each, and most larger ones hadn't after three hours on 16 CPUs. Its stress missed its energy's slope by enough to move the volumes of elemental H, Mn and Fe by 4 to 5%, and its forces on Zr were noisy by up to 0.08 eV/Å. Two elements that it doesn't take here converged in it to energies that seem too low by over 0.1 eV per atom, and a compound could do the same.", "caveats": ["The real crystal is a Laves phase of the MgNi₂ type, with Co on a quarter of the Nb sites. This is an ordered model of it."]}, "notes": ["Its times may leave out other runs that it had begun."], "structure": {"relaxed_in": null, "starting_structure": "a calculated one from the Materials Project", "before_relaxation": {"space_group": "P6_3mc", "cell": {"a": 4.72, "c": 15.472}, "sites": [["Nb", "2a", 0, 0, 0], ["Nb", "2a", 0, 0, 0.19], ["Nb", "2b", "1/3", "2/3", 0.2693], ["Co", "2b", "1/3", "2/3", 0.4484], ["Co", "2b", "1/3", "2/3", 0.7239], ["Co", "2b", "1/3", "2/3", 0.9725], ["Co", "6c", 0.1648, 0.8352, 0.8505], ["Co", "6c", 0.4997, 0.5003, 0.5988]]}}, "notes_on_the_results": {"notes": ["The electrons did not reach self-consistency."]}, "run_times": {"this_calculation": ["The learned potential PET-OMat, first guess at the structure, which DFT may not use (24 atoms): 7 s on 4 vCPUs (Intel Xeon).", "VASP, OFR2 single point (24 atoms, 32 k-points, spin-polarised, light settings): 3.2 h on 4 vCPUs (AMD EPYC).", "The learned potential PET-OMat, finite-difference Hessian to precondition DFT's relaxation (24 atoms): 12 s on 4 vCPUs (AMD EPYC).", "VASP, OFR2 relaxation, with its SCF unconverged, 2 runs (24 atoms, 98 k-points, spin-polarised): 60 to 86 min each on 32 vCPUs.", "VASP, check of an input that wasn't run, unfinished: 1 s on 32 vCPUs (AMD EPYC).", "Together these used 91 vCPU-hours."]}}